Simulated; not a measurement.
{"material": "amorphous Hf₀.₇B₀.₃O₁.₈₅ on 4H-SiC", "family": "amorphous insulators on GaN and silicon carbide", "design": {"channel": "4H-SiC", "host": "Hf", "guest": "B", "share": 0.3, "nitrogen": 0}, "what": "one periodic stack of amorphous Hf₀.₇B₀.₃O₁.₈₅ and 4H-SiC(0001), with two interfaces", "formula": "Hf24B10C120H24O75Si120", "method": "Quenched from the melt with the learned potential PET-MAD, and partly relaxed in r²SCAN with the channel's inner planes held. The barriers use this stack's line-up, HSE06 edges for the channel, and dielectric-dependent PBE0 edges for the vibrating glass. The channel is two mirrored halves, whose backs are capped with hydrogen and face each other across a gap.", "check_against_measurements": {"summary": "Barriers for holes were compared with 18 photoemission values from three groups, mostly of simple oxides on GaN. A change of insulator within one group's values was 0.63 eV off, against 1.03 eV for predicting no change, but among the metal oxides alone it was hardly better than predicting no change. Barriers for electrons failed the same check (1.6 eV off, no better than no change), and oxynitrides, the interface's own dipole and the other properties are unchecked.", "properties": {"barrier for holes": {"bar": "missed, with an error in a change of 0.63 eV, where 0.5 was allowed and predicting no change gives 1.03", "least_change_taken_as_resolved": "0.65 eV"}}, "failed": {"barrier for electrons": "an error in a change of 1.63 eV, against a bar of 0.50 and 1.60 for predicting no change"}}, "known_limit": "Against 12 measured cases on GaN and SiC, ten of this method's conduction edges were within about 0.8 eV, as often high as low. MgO's was about 3 eV too low, and that of an oxide of Al and Ti 1.5 eV too high. So a change in the barrier for electrons between insulators was no better than predicting none.", "caveats": ["By our own rule, a cell is partly crystallised if its cations' strongest Bragg peak is over half a perfect crystal's. Glassy ones have 0.15 to 0.4 of it, and some lie between.", "The hybrid's gaps of these glasses can miss those of real films by about 2 eV either way. Silica's is 9.9 eV against a measured 8.9 (Afanas'ev and Stesmans, 2000), and MgO's barriers on GaN are 2.3 eV for holes and 0.1 for electrons, against a measured 1.2 and 2.8 (Supardan and colleagues, 2019)."], "against_photoemission": "This very pair wasn't compared. In the check's HfO₂ on 4H-SiC, the insulator's conduction edge over the channel's valence edge is 0.23 eV above one group's measured value, and the barrier for holes is 0.57 eV above one group's measured value. This design may miss by another amount.", "quench_ps": 13.8, "partly_crystallised": false, "strongest_bragg_peak_of_the_cations": 0.196, "barriers_ev": {"electrons": 0.987, "holes": 2.685}, "r2scan_gap_at_one_k_point_ev": 2.565, "largest_force_left_ev_angstrom": 0.067, "structure_from_learned_potential": {"lattice_angstrom": [[9.228, 5.328, 0.0], [-9.228, 5.328, 0.0], [0.0, 0.0, 46.368]], "sites_fractional": [["Si", 0.0007, 0.4996, 0.5914], ["Si", 0.1674, 0.836, 0.5916], ["Si", 0.9952, 0.9971, 0.5898], ["Si", 0.1688, 0.3354, 0.5931], ["Si", 0.3354, 0.6723, 0.5915], ["Si", 0.3327, 0.1663, 0.5917], ["Si", 0.4979, 0.5025, 0.5921], ["Si", 0.6638, 0.8365, 0.5915], ["Si", 0.4996, 0.0032, 0.591], ["Si", 0.664, 0.3365, 0.5897], ["Si", 0.8336, 0.6671, 0.5906], ["Si", 0.8331, 0.1683, 0.5904], ["C", 0.1657, 0.668, 0.5782], ["C", 0.3327, 0.0006, 0.5774], ["C", 0.165, 0.1663, 0.5787], ["C", 0.3325, 0.5026, 0.578], ["C", 0.5006, 0.8376, 0.577], ["C", 0.4973, 0.3353, 0.5774], ["C", 0.6666, 0.6689, 0.5787], ["C", 0.8312, 0.0004, 0.5768], ["C", 0.6661, 0.1698, 0.5775], ["C", 0.8335, 0.5009, 0.5774], ["C", 0.9996, 0.8328, 0.5771], ["C", 0.0021, 0.3344, 0.5781], ["Si", 0.1665, 0.6669, 0.5371], ["Si", 0.3331, 0.9999, 0.5368], ["Si", 0.1665, 0.167, 0.5373], ["Si", 0.333, 0.5003, 0.5373], ["Si", 0.5001, 0.8341, 0.5367], ["Si", 0.4991, 0.3337, 0.5368], ["Si", 0.6664, 0.6671, 0.5372], ["Si", 0.8327, 0.9998, 0.5365], ["Si", 0.6663, 0.1669, 0.5367], ["Si", 0.8335, 0.5003, 0.5366], ["Si", 1.0, 0.833, 0.5366], ["Si", 0.001, 0.3337, 0.5371], ["C", 0.1667, 0.5, 0.5233], ["C", 0.3333, 0.8333, 0.5233], ["C", 0.1667, 1.0, 0.5233], ["C", 0.3333, 0.3333, 0.5233], ["C", 0.5, 0.6667, 0.5233], ["C", 0.5, 0.1667, 0.5233], ["C", 0.6667, 0.5, 0.5233], ["C", 0.8333, 0.8333, 0.5233], ["C", 0.6667, 1.0, 0.5233], ["C", 0.8333, 0.3333, 0.5233], ["C", 0.0, 0.6667, 0.5233], ["C", 0.0, 0.1667, 0.5233], ["Si", 0.1667, 0.5, 0.4824], ["Si", 0.3333, 0.8333, 0.4824], ["Si", 0.1667, 1.0, 0.4824], ["Si", 0.3333, 0.3333, 0.4824], ["Si", 0.5, 0.6667, 0.4824], ["Si", 0.5, 0.1667, 0.4824], ["Si", 0.6667, 0.5, 0.4824], ["Si", 0.8333, 0.8333, 0.4824], ["Si", 0.6667, 1.0, 0.4824], ["Si", 0.8333, 0.3333, 0.4824], ["Si", 0.0, 0.6667, 0.4824], ["Si", 0.0, 0.1667, 0.4824], ["C", 0.1667, 0.6667, 0.4688], ["C", 0.3333, 0.0, 0.4688], ["C", 0.1667, 0.1667, 0.4688], ["C", 0.3333, 0.5, 0.4688], ["C", 0.5, 0.8333, 0.4688], ["C", 0.5, 0.3333, 0.4688], ["C", 0.6667, 0.6667, 0.4688], ["C", 0.8333, 0.0, 0.4688], ["C", 0.6667, 0.1667, 0.4688], ["C", 0.8333, 0.5, 0.4688], ["C", 0.0, 0.8333, 0.4688], ["C", 0.0, 0.3333, 0.4688], ["Si", 0.1667, 0.6667, 0.4281], ["Si", 0.3333, 0.0, 0.4281], ["Si", 0.1667, 0.1667, 0.4281], ["Si", 0.3333, 0.5, 0.4281], ["Si", 0.5, 0.8333, 0.4281], ["Si", 0.5, 0.3333, 0.4281], ["Si", 0.6667, 0.6667, 0.4281], ["Si", 0.8333, 0.0, 0.4281], ["Si", 0.6667, 0.1667, 0.4281], ["Si", 0.8333, 0.5, 0.4281], ["Si", 0.0, 0.8333, 0.4281], ["Si", 0.0, 0.3333, 0.4281], ["C", 1.0, 0.5, 0.4147], ["C", 0.1667, 0.8333, 0.4147], ["C", 0.0, 0.0, 0.4147], ["C", 0.1667, 0.3333, 0.4147], ["C", 0.3333, 0.6667, 0.4147], ["C", 0.3333, 0.1667, 0.4147], ["C", 0.5, 0.5, 0.4147], ["C", 0.6667, 0.8333, 0.4147], ["C", 0.5, 1.0, 0.4147], ["C", 0.6667, 0.3333, 0.4147], ["C", 0.8333, 0.6667, 0.4147], ["C", 0.8333, 0.1667, 0.4147], ["Si", 1.0, 0.5, 0.3738], ["Si", 0.1667, 0.8333, 0.3738], ["Si", 0.0, 0.0, 0.3738], ["Si", 0.1667, 0.3333, 0.3738], ["Si", 0.3333, 0.6667, 0.3738], ["Si", 0.3333, 0.1667, 0.3738], ["Si", 0.5, 0.5, 0.3738], ["Si", 0.6667, 0.8333, 0.3738], ["Si", 0.5, 1.0, 0.3738], ["Si", 0.6667, 0.3333, 0.3738], ["Si", 0.8333, 0.6667, 0.3738], ["Si", 0.8333, 0.1667, 0.3738], ["C", 0.1667, 0.6667, 0.3602], ["C", 0.3333, 0.0, 0.3602], ["C", 0.1667, 0.1667, 0.3602], ["C", 0.3333, 0.5, 0.3602], ["C", 0.5, 0.8333, 0.3602], ["C", 0.5, 0.3333, 0.3602], ["C", 0.6667, 0.6667, 0.3602], ["C", 0.8333, 0.0, 0.3602], ["C", 0.6667, 0.1667, 0.3602], ["C", 0.8333, 0.5, 0.3602], ["C", 0.0, 0.8333, 0.3602], ["C", 0.0, 0.3333, 0.3602], ["H", 0.1667, 0.6667, 0.3371], ["H", 0.3333, 0.0, 0.3371], ["H", 0.1667, 0.1667, 0.3371], ["H", 0.3333, 0.5, 0.3371], ["H", 0.5, 0.8333, 0.3371], ["H", 0.5, 0.3333, 0.3371], ["H", 0.6667, 0.6667, 0.3371], ["H", 0.8333, 0.0, 0.3371], ["H", 0.6667, 0.1667, 0.3371], ["H", 0.8333, 0.5, 0.3371], ["H", 0.0, 0.8333, 0.3371], ["H", 0.0, 0.3333, 0.3371], ["Si", 0.9999, 0.502, 0.001], ["Si", 0.161, 0.8304, 0.9994], ["Si", 0.9988, 0.0012, 0.0007], ["Si", 0.171, 0.3376, 0.0008], ["Si", 0.3293, 0.6726, 0.0022], ["Si", 0.3353, 0.1652, 0.9994], ["Si", 0.4936, 0.4993, 0.0014], ["Si", 0.6612, 0.834, 0.9998], ["Si", 0.4989, 0.9993, 0.9995], ["Si", 0.6672, 0.339, 0.9999], ["Si", 0.8328, 0.6695, 0.9995], ["Si", 0.8378, 0.1704, 0.9982], ["C", 0.163, 0.6684, 0.0149], ["C", 0.3305, 0.9969, 0.013], ["C", 0.1685, 0.1686, 0.013], ["C", 0.3329, 0.505, 0.0147], ["C", 0.4985, 0.8358, 0.0145], ["C", 0.499, 0.3349, 0.0138], ["C", 0.6642, 0.6665, 0.0128], ["C", 0.8309, 0.0007, 0.0129], ["C", 0.6677, 0.1698, 0.012], ["C", 0.8325, 0.5028, 0.0134], ["C", 0.9977, 0.8336, 0.0138], ["C", 0.0022, 0.3351, 0.0134], ["Si", 0.1661, 0.6674, 0.0548], ["Si", 0.3326, 0.999, 0.0539], ["Si", 0.1671, 0.1669, 0.054], ["Si", 0.3332, 0.5009, 0.055], ["Si", 0.4999, 0.8342, 0.0546], ["Si", 0.4999, 0.3334, 0.0544], ["Si", 0.6664, 0.6667, 0.054], ["Si", 0.8326, 0.0003, 0.0538], ["Si", 0.6671, 0.1672, 0.0535], ["Si", 0.833, 0.5006, 0.0542], ["Si", 0.9997, 0.833, 0.0543], ["Si", 0.0002, 0.3333, 0.0541], ["C", 0.1667, 0.5, 0.0678], ["C", 0.3333, 0.8333, 0.0678], ["C", 0.1667, 1.0, 0.0678], ["C", 0.3333, 0.3333, 0.0678], ["C", 0.5, 0.6667, 0.0678], ["C", 0.5, 0.1667, 0.0678], ["C", 0.6667, 0.5, 0.0678], ["C", 0.8333, 0.8333, 0.0678], ["C", 0.6667, 1.0, 0.0678], ["C", 0.8333, 0.3333, 0.0678], ["C", 0.0, 0.6667, 0.0678], ["C", 0.0, 0.1667, 0.0678], ["Si", 0.1667, 0.5, 0.1086], ["Si", 0.3333, 0.8333, 0.1086], ["Si", 0.1667, 1.0, 0.1086], ["Si", 0.3333, 0.3333, 0.1086], ["Si", 0.5, 0.6667, 0.1086], ["Si", 0.5, 0.1667, 0.1086], ["Si", 0.6667, 0.5, 0.1086], ["Si", 0.8333, 0.8333, 0.1086], ["Si", 0.6667, 1.0, 0.1086], ["Si", 0.8333, 0.3333, 0.1086], ["Si", 0.0, 0.6667, 0.1086], ["Si", 0.0, 0.1667, 0.1086], ["C", 0.1667, 0.6667, 0.1222], ["C", 0.3333, 0.0, 0.1222], ["C", 0.1667, 0.1667, 0.1222], ["C", 0.3333, 0.5, 0.1222], ["C", 0.5, 0.8333, 0.1222], ["C", 0.5, 0.3333, 0.1222], ["C", 0.6667, 0.6667, 0.1222], ["C", 0.8333, 0.0, 0.1222], ["C", 0.6667, 0.1667, 0.1222], ["C", 0.8333, 0.5, 0.1222], ["C", 0.0, 0.8333, 0.1222], ["C", 0.0, 0.3333, 0.1222], ["Si", 0.1667, 0.6667, 0.1629], ["Si", 0.3333, 0.0, 0.1629], ["Si", 0.1667, 0.1667, 0.1629], ["Si", 0.3333, 0.5, 0.1629], ["Si", 0.5, 0.8333, 0.1629], ["Si", 0.5, 0.3333, 0.1629], ["Si", 0.6667, 0.6667, 0.1629], ["Si", 0.8333, 0.0, 0.1629], ["Si", 0.6667, 0.1667, 0.1629], ["Si", 0.8333, 0.5, 0.1629], ["Si", 0.0, 0.8333, 0.1629], ["Si", 0.0, 0.3333, 0.1629], ["C", 1.0, 0.5, 0.1764], ["C", 0.1667, 0.8333, 0.1764], ["C", 0.0, 0.0, 0.1764], ["C", 0.1667, 0.3333, 0.1764], ["C", 0.3333, 0.6667, 0.1764], ["C", 0.3333, 0.1667, 0.1764], ["C", 0.5, 0.5, 0.1764], ["C", 0.6667, 0.8333, 0.1764], ["C", 0.5, 1.0, 0.1764], ["C", 0.6667, 0.3333, 0.1764], ["C", 0.8333, 0.6667, 0.1764], ["C", 0.8333, 0.1667, 0.1764], ["Si", 1.0, 0.5, 0.2172], ["Si", 0.1667, 0.8333, 0.2172], ["Si", 0.0, 0.0, 0.2172], ["Si", 0.1667, 0.3333, 0.2172], ["Si", 0.3333, 0.6667, 0.2172], ["Si", 0.3333, 0.1667, 0.2172], ["Si", 0.5, 0.5, 0.2172], ["Si", 0.6667, 0.8333, 0.2172], ["Si", 0.5, 1.0, 0.2172], ["Si", 0.6667, 0.3333, 0.2172], ["Si", 0.8333, 0.6667, 0.2172], ["Si", 0.8333, 0.1667, 0.2172], ["C", 0.1667, 0.6667, 0.2308], ["C", 0.3333, 0.0, 0.2308], ["C", 0.1667, 0.1667, 0.2308], ["C", 0.3333, 0.5, 0.2308], ["C", 0.5, 0.8333, 0.2308], ["C", 0.5, 0.3333, 0.2308], ["C", 0.6667, 0.6667, 0.2308], ["C", 0.8333, 0.0, 0.2308], ["C", 0.6667, 0.1667, 0.2308], ["C", 0.8333, 0.5, 0.2308], ["C", 0.0, 0.8333, 0.2308], ["C", 0.0, 0.3333, 0.2308], ["H", 0.1667, 0.6667, 0.2539], ["H", 0.3333, 0.0, 0.2539], ["H", 0.1667, 0.1667, 0.2539], ["H", 0.3333, 0.5, 0.2539], ["H", 0.5, 0.8333, 0.2539], ["H", 0.5, 0.3333, 0.2539], ["H", 0.6667, 0.6667, 0.2539], ["H", 0.8333, 0.0, 0.2539], ["H", 0.6667, 0.1667, 0.2539], ["H", 0.8333, 0.5, 0.2539], ["H", 0.0, 0.8333, 0.2539], ["H", 0.0, 0.3333, 0.2539], ["O", 0.6839, 0.9961, 0.8393], ["Hf", 0.6984, 0.1305, 0.6991], ["Hf", 0.136, 0.6191, 0.9341], ["Hf", 0.9171, 0.2356, 0.922], ["B", 0.7011, 0.0494, 0.8114], ["B", 0.5068, 0.4134, 0.7945], ["O", 0.0023, 0.995, 0.9659], ["B", 0.274, 0.637, 0.6886], ["O", 0.1384, 0.8121, 0.9637], ["O", 0.6521, 0.932, 0.6781], ["O", 0.8488, 0.1332, 0.8806], ["Hf", 0.4611, 0.8493, 0.6561], ["O", 0.6334, 0.822, 0.9653], ["O", 0.8612, 0.183, 0.9637], ["O", 0.6162, 0.6712, 0.9179], ["O", 0.832, 0.1599, 0.6253], ["O", 0.4524, 0.0834, 0.8981], ["O", 0.6439, 0.8867, 0.9035], ["O", 0.8134, 0.0527, 0.7971], ["O", 0.2035, 0.361, 0.9655], ["Hf", 0.2567, 0.8979, 0.8884], ["O", 0.4689, 0.4909, 0.9647], ["O", 0.2909, 0.7677, 0.6827], ["O", 0.1615, 0.8454, 0.6271], ["O", 0.9062, 0.3575, 0.7969], ["O", 0.8271, 0.0424, 0.7317], ["O", 0.0714, 0.2781, 0.7873], ["O", 0.5207, 0.3377, 0.917], ["O", 0.6996, 0.1813, 0.9175], ["O", 0.4986, 0.0121, 0.6267], ["B", 0.1261, 0.3998, 0.71], ["O", 0.7867, 0.7878, 0.8507], ["O", 0.9396, 0.6552, 0.6768], ["B", 0.1416, 0.0223, 0.8478], ["O", 0.8288, 0.6717, 0.9635], ["O", 0.9905, 0.4914, 0.6268], ["B", 0.1409, 0.1764, 0.8931], ["O", 0.8518, 0.5451, 0.8417], ["O", 0.1829, 0.3383, 0.6283], ["O", 0.2786, 0.2792, 0.8876], ["O", 0.0779, 0.0443, 0.8217], ["O", 0.0618, 0.7283, 0.9065], ["O", 0.0615, 0.1718, 0.9158], ["Hf", 0.5023, 0.2028, 0.6553], ["Hf", 0.5888, 0.6437, 0.8362], ["Hf", 0.8637, 0.1983, 0.759], ["O", 0.0051, 0.5115, 0.9665], ["O", 0.9707, 0.9714, 0.6253], ["Hf", 0.91, 0.0693, 0.8437], ["O", 0.1973, 0.0058, 0.9145], ["O", 0.0283, 0.3183, 0.731], ["O", 0.5431, 0.4715, 0.8579], ["O", 0.9946, 0.2793, 0.8357], ["O", 0.7199, 0.3084, 0.6773], ["O", 0.3437, 0.1655, 0.6266], ["Hf", 0.6315, 0.0626, 0.8805], ["O", 0.5013, 0.9996, 0.964], ["O", 0.7873, 0.5568, 0.9019], ["Hf", 0.4796, 0.7494, 0.9348], ["O", 0.972, 0.9638, 0.6792], ["O", 0.0721, 0.0736, 0.8701], ["Hf", 0.5144, 0.164, 0.9396], ["O", 0.305, 0.0973, 0.8492], ["Hf", 0.0148, 0.1178, 0.7098], ["Hf", 0.1872, 0.1608, 0.783], ["Hf", 0.4229, 0.0556, 0.8156], ["B", 0.4132, 0.813, 0.8363], ["Hf", 0.6716, 0.5241, 0.9351], ["O", 0.891, 0.1714, 0.6812], ["O", 0.6187, 0.2234, 0.8543], ["Hf", 0.8295, 0.0122, 0.6511], ["O", 0.4346, 0.3179, 0.6758], ["O", 0.3332, 0.5324, 0.9287], ["B", 0.3296, 0.4544, 0.9518], ["O", 0.1142, 0.101, 0.7445], ["O", 0.3785, 0.6073, 0.6778], ["O", 0.492, 0.5027, 0.6271], ["O", 0.4446, 0.7063, 0.8409], ["O", 0.3191, 0.6852, 0.9671], ["O", 0.1793, 0.3259, 0.6944], ["O", 0.2987, 0.0567, 0.7874], ["Hf", 0.4533, 0.2796, 0.8763], ["O", 0.8599, 0.8476, 0.9073], ["O", 0.8449, 0.6627, 0.627], ["Hf", 0.8425, 0.4826, 0.6524], ["Hf", 0.025, 0.8789, 0.9366], ["O", 0.6621, 0.3524, 0.964], ["Hf", 0.8957, 0.6966, 0.8707], ["Hf", 0.342, 0.4199, 0.658], ["O", 0.5678, 0.3287, 0.8032], ["Hf", 0.7468, 0.3585, 0.8224], ["O", 0.3804, 0.8518, 0.8108], ["O", 0.6624, 0.3467, 0.6257], ["O", 0.6349, 0.1233, 0.802], ["O", 0.349, 0.6956, 0.6258], ["O", 0.5877, 0.5607, 0.7988], ["O", 0.3687, 0.3487, 0.7856], ["B", 0.7172, 0.8094, 0.9081], ["O", 0.4211, 0.9062, 0.8592], ["O", 0.0321, 0.44, 0.9128], ["O", 0.66, 0.8502, 0.6269], ["O", 0.3293, 0.786, 0.9141], ["B", 0.0035, 0.3149, 0.8074], ["O", 0.4933, 0.0489, 0.6816], ["O", 0.7127, 0.2107, 0.7386], ["Hf", 0.006, 0.826, 0.6525], ["O", 0.1599, 0.5384, 0.7054], ["O", 0.0985, 0.8703, 0.857], ["O", 0.3602, 0.1648, 0.965]]}, "structure_after_r2scan": {"lattice_angstrom": [[9.228, 5.328, 0.0], [-9.228, 5.328, 0.0], [0.0, 0.0, 46.368]], "sites_fractional": [["Si", 0.0011, 0.4978, 0.5909], ["Si", 0.1683, 0.8342, 0.591], ["Si", 0.996, 0.9952, 0.5897], ["Si", 0.1697, 0.3334, 0.5928], ["Si", 0.3354, 0.6697, 0.5912], ["Si", 0.3332, 0.1652, 0.5911], ["Si", 0.4988, 0.5007, 0.5916], ["Si", 0.6647, 0.8351, 0.5915], ["Si", 0.4995, 0.0007, 0.5904], ["Si", 0.6645, 0.3347, 0.5892], ["Si", 0.8337, 0.6653, 0.5903], ["Si", 0.8344, 0.1661, 0.591], ["C", 0.1663, 0.6663, 0.578], ["C", 0.3332, 0.9995, 0.5771], ["C", 0.1652, 0.1644, 0.5784], ["C", 0.3331, 0.5009, 0.5779], ["C", 0.5009, 0.8353, 0.577], ["C", 0.4981, 0.3338, 0.577], ["C", 0.6673, 0.6678, 0.5786], ["C", 0.8321, 0.9992, 0.577], ["C", 0.6675, 0.1679, 0.5777], ["C", 0.834, 0.4995, 0.5772], ["C", 0.0001, 0.8313, 0.577], ["C", 0.0022, 0.3324, 0.5782], ["Si", 0.1666, 0.6665, 0.537], ["Si", 0.3331, 0.9997, 0.5367], ["Si", 0.1664, 0.1665, 0.5372], ["Si", 0.333, 0.5, 0.5372], ["Si", 0.5003, 0.8337, 0.5367], ["Si", 0.4992, 0.3333, 0.5366], ["Si", 0.6666, 0.667, 0.5372], ["Si", 0.8328, 0.9997, 0.5366], ["Si", 0.6668, 0.1666, 0.5368], ["Si", 0.8336, 0.5, 0.5365], ["Si", 0.0, 0.8328, 0.5365], ["Si", 0.0009, 0.3331, 0.5372], ["C", 0.1667, 0.5, 0.5233], ["C", 0.3333, 0.8333, 0.5233], ["C", 0.1667, 1.0, 0.5233], ["C", 0.3333, 0.3333, 0.5233], ["C", 0.5, 0.6667, 0.5233], ["C", 0.5, 0.1667, 0.5233], ["C", 0.6667, 0.5, 0.5233], ["C", 0.8333, 0.8333, 0.5233], ["C", 0.6667, 1.0, 0.5233], ["C", 0.8333, 0.3333, 0.5233], ["C", 0.0, 0.6667, 0.5233], ["C", 0.0, 0.1667, 0.5233], ["Si", 0.1667, 0.5, 0.4824], ["Si", 0.3333, 0.8333, 0.4824], ["Si", 0.1667, 1.0, 0.4824], ["Si", 0.3333, 0.3333, 0.4824], ["Si", 0.5, 0.6667, 0.4824], ["Si", 0.5, 0.1667, 0.4824], ["Si", 0.6667, 0.5, 0.4824], ["Si", 0.8333, 0.8333, 0.4824], ["Si", 0.6667, 1.0, 0.4824], ["Si", 0.8333, 0.3333, 0.4824], ["Si", 0.0, 0.6667, 0.4824], ["Si", 0.0, 0.1667, 0.4824], ["C", 0.1667, 0.6667, 0.4688], ["C", 0.3333, 0.0, 0.4688], ["C", 0.1667, 0.1667, 0.4688], ["C", 0.3333, 0.5, 0.4688], ["C", 0.5, 0.8333, 0.4688], ["C", 0.5, 0.3333, 0.4688], ["C", 0.6667, 0.6667, 0.4688], ["C", 0.8333, 0.0, 0.4688], ["C", 0.6667, 0.1667, 0.4688], ["C", 0.8333, 0.5, 0.4688], ["C", 0.0, 0.8333, 0.4688], ["C", 0.0, 0.3333, 0.4688], ["Si", 0.1667, 0.6667, 0.4281], ["Si", 0.3333, 0.0, 0.4281], ["Si", 0.1667, 0.1667, 0.4281], ["Si", 0.3333, 0.5, 0.4281], ["Si", 0.5, 0.8333, 0.4281], ["Si", 0.5, 0.3333, 0.4281], ["Si", 0.6667, 0.6667, 0.4281], ["Si", 0.8333, 0.0, 0.4281], ["Si", 0.6667, 0.1667, 0.4281], ["Si", 0.8333, 0.5, 0.4281], ["Si", 0.0, 0.8333, 0.4281], ["Si", 0.0, 0.3333, 0.4281], ["C", 1.0, 0.5, 0.4147], ["C", 0.1667, 0.8333, 0.4147], ["C", 0.0, 0.0, 0.4147], ["C", 0.1667, 0.3333, 0.4147], ["C", 0.3333, 0.6667, 0.4147], ["C", 0.3333, 0.1667, 0.4147], ["C", 0.5, 0.5, 0.4147], ["C", 0.6667, 0.8333, 0.4147], ["C", 0.5, 1.0, 0.4147], ["C", 0.6667, 0.3333, 0.4147], ["C", 0.8333, 0.6667, 0.4147], ["C", 0.8333, 0.1667, 0.4147], ["Si", 1.0, 0.5, 0.3738], ["Si", 0.1667, 0.8333, 0.3738], ["Si", 0.0, 0.0, 0.3738], ["Si", 0.1667, 0.3333, 0.3738], ["Si", 0.3333, 0.6667, 0.3738], ["Si", 0.3333, 0.1667, 0.3738], ["Si", 0.5, 0.5, 0.3738], ["Si", 0.6667, 0.8333, 0.3738], ["Si", 0.5, 1.0, 0.3738], ["Si", 0.6667, 0.3333, 0.3738], ["Si", 0.8333, 0.6667, 0.3738], ["Si", 0.8333, 0.1667, 0.3738], ["C", 0.1667, 0.6667, 0.3602], ["C", 0.3333, 0.0, 0.3602], ["C", 0.1667, 0.1667, 0.3602], ["C", 0.3333, 0.5, 0.3602], ["C", 0.5, 0.8333, 0.3602], ["C", 0.5, 0.3333, 0.3602], ["C", 0.6667, 0.6667, 0.3602], ["C", 0.8333, 0.0, 0.3602], ["C", 0.6667, 0.1667, 0.3602], ["C", 0.8333, 0.5, 0.3602], ["C", 0.0, 0.8333, 0.3602], ["C", 0.0, 0.3333, 0.3602], ["H", 0.1667, 0.6667, 0.3371], ["H", 0.3333, 0.0, 0.3371], ["H", 0.1667, 0.1667, 0.3371], ["H", 0.3333, 0.5, 0.3371], ["H", 0.5, 0.8333, 0.3371], ["H", 0.5, 0.3333, 0.3371], ["H", 0.6667, 0.6667, 0.3371], ["H", 0.8333, 0.0, 0.3371], ["H", 0.6667, 0.1667, 0.3371], ["H", 0.8333, 0.5, 0.3371], ["H", 0.0, 0.8333, 0.3371], ["H", 0.0, 0.3333, 0.3371], ["Si", 0.0005, 0.5, 0.0009], ["Si", 0.1623, 0.8285, 0.9996], ["Si", 0.9996, 0.9995, 0.0004], ["Si", 0.1707, 0.3351, 0.0009], ["Si", 0.33, 0.6699, 0.0024], ["Si", 0.3361, 0.1635, 0.9993], ["Si", 0.494, 0.4973, 0.0015], ["Si", 0.6622, 0.832, 0.9998], ["Si", 0.4998, 0.9973, 0.9997], ["Si", 0.6679, 0.3366, 0.0001], ["Si", 0.8336, 0.6678, 0.9996], ["Si", 0.8387, 0.1681, 0.9981], ["C", 0.1638, 0.6663, 0.0148], ["C", 0.3315, 0.9956, 0.013], ["C", 0.1689, 0.1666, 0.0128], ["C", 0.3329, 0.5026, 0.0147], ["C", 0.4993, 0.8338, 0.0145], ["C", 0.4995, 0.3334, 0.0136], ["C", 0.6647, 0.6647, 0.0126], ["C", 0.8317, 0.9989, 0.0127], ["C", 0.6687, 0.168, 0.0119], ["C", 0.8334, 0.5012, 0.0133], ["C", 0.9986, 0.8324, 0.0137], ["C", 0.0023, 0.3333, 0.0133], ["Si", 0.1661, 0.667, 0.0548], ["Si", 0.3326, 0.9987, 0.0539], ["Si", 0.1672, 0.1665, 0.054], ["Si", 0.3332, 0.5005, 0.055], ["Si", 0.4999, 0.8338, 0.0547], ["Si", 0.4999, 0.3332, 0.0544], ["Si", 0.6664, 0.6662, 0.0541], ["Si", 0.8327, 0.9998, 0.0538], ["Si", 0.6673, 0.1669, 0.0536], ["Si", 0.8332, 0.5003, 0.0542], ["Si", 0.9997, 0.8328, 0.0543], ["Si", 0.0004, 0.333, 0.0541], ["C", 0.1667, 0.5, 0.0678], ["C", 0.3333, 0.8333, 0.0678], ["C", 0.1667, 1.0, 0.0678], ["C", 0.3333, 0.3333, 0.0678], ["C", 0.5, 0.6667, 0.0678], ["C", 0.5, 0.1667, 0.0678], ["C", 0.6667, 0.5, 0.0678], ["C", 0.8333, 0.8333, 0.0678], ["C", 0.6667, 1.0, 0.0678], ["C", 0.8333, 0.3333, 0.0678], ["C", 0.0, 0.6667, 0.0678], ["C", 0.0, 0.1667, 0.0678], ["Si", 0.1667, 0.5, 0.1086], ["Si", 0.3333, 0.8333, 0.1086], ["Si", 0.1667, 1.0, 0.1086], ["Si", 0.3333, 0.3333, 0.1086], ["Si", 0.5, 0.6667, 0.1086], ["Si", 0.5, 0.1667, 0.1086], ["Si", 0.6667, 0.5, 0.1086], ["Si", 0.8333, 0.8333, 0.1086], ["Si", 0.6667, 1.0, 0.1086], ["Si", 0.8333, 0.3333, 0.1086], ["Si", 0.0, 0.6667, 0.1086], ["Si", 0.0, 0.1667, 0.1086], ["C", 0.1667, 0.6667, 0.1222], ["C", 0.3333, 0.0, 0.1222], ["C", 0.1667, 0.1667, 0.1222], ["C", 0.3333, 0.5, 0.1222], ["C", 0.5, 0.8333, 0.1222], ["C", 0.5, 0.3333, 0.1222], ["C", 0.6667, 0.6667, 0.1222], ["C", 0.8333, 0.0, 0.1222], ["C", 0.6667, 0.1667, 0.1222], ["C", 0.8333, 0.5, 0.1222], ["C", 0.0, 0.8333, 0.1222], ["C", 0.0, 0.3333, 0.1222], ["Si", 0.1667, 0.6667, 0.1629], ["Si", 0.3333, 0.0, 0.1629], ["Si", 0.1667, 0.1667, 0.1629], ["Si", 0.3333, 0.5, 0.1629], ["Si", 0.5, 0.8333, 0.1629], ["Si", 0.5, 0.3333, 0.1629], ["Si", 0.6667, 0.6667, 0.1629], ["Si", 0.8333, 0.0, 0.1629], ["Si", 0.6667, 0.1667, 0.1629], ["Si", 0.8333, 0.5, 0.1629], ["Si", 0.0, 0.8333, 0.1629], ["Si", 0.0, 0.3333, 0.1629], ["C", 1.0, 0.5, 0.1764], ["C", 0.1667, 0.8333, 0.1764], ["C", 0.0, 0.0, 0.1764], ["C", 0.1667, 0.3333, 0.1764], ["C", 0.3333, 0.6667, 0.1764], ["C", 0.3333, 0.1667, 0.1764], ["C", 0.5, 0.5, 0.1764], ["C", 0.6667, 0.8333, 0.1764], ["C", 0.5, 1.0, 0.1764], ["C", 0.6667, 0.3333, 0.1764], ["C", 0.8333, 0.6667, 0.1764], ["C", 0.8333, 0.1667, 0.1764], ["Si", 1.0, 0.5, 0.2172], ["Si", 0.1667, 0.8333, 0.2172], ["Si", 0.0, 0.0, 0.2172], ["Si", 0.1667, 0.3333, 0.2172], ["Si", 0.3333, 0.6667, 0.2172], ["Si", 0.3333, 0.1667, 0.2172], ["Si", 0.5, 0.5, 0.2172], ["Si", 0.6667, 0.8333, 0.2172], ["Si", 0.5, 1.0, 0.2172], ["Si", 0.6667, 0.3333, 0.2172], ["Si", 0.8333, 0.6667, 0.2172], ["Si", 0.8333, 0.1667, 0.2172], ["C", 0.1667, 0.6667, 0.2308], ["C", 0.3333, 0.0, 0.2308], ["C", 0.1667, 0.1667, 0.2308], ["C", 0.3333, 0.5, 0.2308], ["C", 0.5, 0.8333, 0.2308], ["C", 0.5, 0.3333, 0.2308], ["C", 0.6667, 0.6667, 0.2308], ["C", 0.8333, 0.0, 0.2308], ["C", 0.6667, 0.1667, 0.2308], ["C", 0.8333, 0.5, 0.2308], ["C", 0.0, 0.8333, 0.2308], ["C", 0.0, 0.3333, 0.2308], ["H", 0.1667, 0.6667, 0.2539], ["H", 0.3333, 0.0, 0.2539], ["H", 0.1667, 0.1667, 0.2539], ["H", 0.3333, 0.5, 0.2539], ["H", 0.5, 0.8333, 0.2539], ["H", 0.5, 0.3333, 0.2539], ["H", 0.6667, 0.6667, 0.2539], ["H", 0.8333, 0.0, 0.2539], ["H", 0.6667, 0.1667, 0.2539], ["H", 0.8333, 0.5, 0.2539], ["H", 0.0, 0.8333, 0.2539], ["H", 0.0, 0.3333, 0.2539], ["O", 0.6847, 0.9767, 0.8402], ["Hf", 0.6958, 0.1244, 0.6974], ["Hf", 0.1396, 0.6084, 0.9343], ["Hf", 0.9218, 0.2276, 0.9221], ["B", 0.7063, 0.0323, 0.8125], ["B", 0.5342, 0.4243, 0.7934], ["O", 0.0043, 0.9922, 0.9655], ["B", 0.2882, 0.626, 0.6898], ["O", 0.1409, 0.8082, 0.964], ["O", 0.6537, 0.9273, 0.678], ["O", 0.8519, 0.123, 0.8804], ["Hf", 0.4638, 0.8429, 0.6553], ["O", 0.6367, 0.8188, 0.9652], ["O", 0.863, 0.1773, 0.9635], ["O", 0.6166, 0.6635, 0.9176], ["O", 0.836, 0.1556, 0.6262], ["O", 0.4576, 0.0756, 0.8986], ["O", 0.6461, 0.8803, 0.9039], ["O", 0.8201, 0.0344, 0.7991], ["O", 0.2022, 0.3566, 0.9654], ["Hf", 0.2594, 0.8901, 0.8894], ["O", 0.4683, 0.4881, 0.9644], ["O", 0.301, 0.7555, 0.6839], ["O", 0.1645, 0.8417, 0.6266], ["O", 0.9192, 0.3359, 0.7977], ["O", 0.8756, 0.0173, 0.7393], ["O", 0.085, 0.2564, 0.7877], ["O", 0.5247, 0.3323, 0.9165], ["O", 0.7062, 0.1791, 0.9169], ["O", 0.4977, 0.0074, 0.6261], ["B", 0.1404, 0.3868, 0.7108], ["O", 0.7969, 0.7747, 0.8511], ["O", 0.9458, 0.6498, 0.6761], ["B", 0.1475, 0.0062, 0.848], ["O", 0.8308, 0.6696, 0.9633], ["O", 0.99, 0.4887, 0.6264], ["B", 0.1475, 0.1671, 0.8923], ["O", 0.8659, 0.525, 0.8436], ["O", 0.1845, 0.3342, 0.6279], ["O", 0.2838, 0.2702, 0.8854], ["O", 0.0871, 0.0293, 0.822], ["O", 0.0644, 0.718, 0.9067], ["O", 0.0703, 0.1698, 0.9147], ["Hf", 0.5041, 0.1953, 0.6538], ["Hf", 0.5943, 0.633, 0.838], ["Hf", 0.8804, 0.1762, 0.7596], ["O", 0.0057, 0.5066, 0.9661], ["O", 0.9725, 0.9672, 0.6252], ["Hf", 0.9141, 0.0463, 0.8444], ["O", 0.1996, 0.9973, 0.9151], ["O", 0.0425, 0.3021, 0.7318], ["O", 0.5544, 0.4551, 0.8562], ["O", 0.0089, 0.2564, 0.8362], ["O", 0.724, 0.3009, 0.6759], ["O", 0.3444, 0.1659, 0.6261], ["Hf", 0.6367, 0.0527, 0.8814], ["O", 0.504, 0.9963, 0.964], ["O", 0.7897, 0.5507, 0.9031], ["Hf", 0.4813, 0.7423, 0.9354], ["O", 0.9811, 0.957, 0.6793], ["O", 0.0777, 0.0566, 0.8707], ["Hf", 0.5166, 0.16, 0.9401], ["O", 0.309, 0.0782, 0.8507], ["Hf", 0.0364, 0.1047, 0.7114], ["Hf", 0.2123, 0.1516, 0.7829], ["Hf", 0.4309, 0.0254, 0.8192], ["B", 0.4153, 0.7893, 0.8393], ["Hf", 0.6718, 0.5179, 0.9359], ["O", 0.893, 0.1529, 0.685], ["O", 0.6107, 0.2037, 0.8516], ["Hf", 0.8359, 0.0085, 0.652], ["O", 0.445, 0.3131, 0.6752], ["O", 0.3302, 0.5263, 0.9284], ["B", 0.3282, 0.4497, 0.9518], ["O", 0.168, 0.1093, 0.7428], ["O", 0.3885, 0.5963, 0.677], ["O", 0.4955, 0.4994, 0.6265], ["O", 0.4439, 0.684, 0.8465], ["O", 0.3211, 0.6788, 0.9671], ["O", 0.1883, 0.3137, 0.6936], ["O", 0.3172, 0.0431, 0.7907], ["Hf", 0.4586, 0.2665, 0.8763], ["O", 0.8615, 0.8427, 0.9081], ["O", 0.846, 0.6596, 0.6266], ["Hf", 0.8428, 0.4797, 0.6515], ["Hf", 0.0257, 0.8714, 0.9374], ["O", 0.6638, 0.3479, 0.964], ["Hf", 0.9034, 0.6795, 0.8711], ["Hf", 0.3463, 0.4091, 0.6571], ["O", 0.627, 0.3689, 0.7975], ["Hf", 0.76, 0.346, 0.8215], ["O", 0.3848, 0.8214, 0.8129], ["O", 0.6632, 0.3435, 0.625], ["O", 0.6392, 0.1045, 0.8024], ["O", 0.3485, 0.6909, 0.6256], ["O", 0.5884, 0.5696, 0.7989], ["O", 0.3936, 0.3367, 0.7868], ["B", 0.7196, 0.8025, 0.9089], ["O", 0.4232, 0.8924, 0.8603], ["O", 0.0331, 0.431, 0.9123], ["O", 0.6624, 0.8494, 0.627], ["O", 0.3328, 0.7796, 0.9145], ["B", 0.016, 0.292, 0.808], ["O", 0.4915, 0.0409, 0.6804], ["O", 0.7213, 0.1722, 0.7385], ["Hf", 0.009, 0.8201, 0.6519], ["O", 0.1797, 0.5279, 0.7078], ["O", 0.1031, 0.853, 0.8567], ["O", 0.3624, 0.1624, 0.9649]]}, "definitions": "The barrier for holes is the channel's valence edge less the insulator's, and that for electrons is the insulator's conduction edge less the channel's. By our own rule, the glass's valence edge passes over one filled level for every 20 anions, which in oxides usually puts it 0.2 to 0.7 eV under the highest, and with nitrogen can put it further. Its conduction edge passes over up to as many empty levels that are spread over fewer than ten atoms.", "run_times": ["r²SCAN and HSE06 on the channel's crystal (8 atoms): 8 s on 16 vCPUs (Intel Xeon).", "melt, quench and vibrations of the glass with PET-MAD, 6 runs (114 atoms): 2,538 to 2,713 s each on 4 vCPUs (AMD EPYC).", "r²SCAN relaxation of the glass in the DFT code, 6 runs (114 atoms): 170 to 969 s each on 16 vCPUs (AMD EPYC, Intel Xeon).", "levels of the glass in the DFT code, once with HSE06 and twice with dielectric-dependent PBE0, 6 runs (114 atoms): 505 to 909 s each on 16 vCPUs (AMD EPYC, Intel Xeon).", "melt and quench of the insulator on the channel with PET-MAD, 10 runs (277 atoms): 1,124 to 2,209 s each on 16 vCPUs (AMD EPYC, Intel Xeon).", "r²SCAN relaxation of the stack in the DFT code, 10 runs (373 atoms): 252 to 742 s each on 16 vCPUs (Intel Xeon)."]}